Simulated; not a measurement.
{"formula": "KTlCu2Cl4", "space_group": "I222", "property": "spin–orbit splittings at the band edges", "method": {"name": "r²SCAN with spin–orbit coupling", "program": "dft", "known_error": "In our tests on 11 semiconductors with no atom heavier than tellurium, r²SCAN's split-off energies were typically 5% under the measured ones (in Carrier and Wei, arXiv:cond-mat/0403409), while its gaps are usually too narrow, and its spin splittings have had only one test against measurement (Sakano et al., arXiv:1205.3005)."}, "notes": ["The bands, and so the gap, were made self-consistent with spin–orbit coupling, with no atom moved.", "Coordinates of k are in the reciprocal axes of the conventional cell.", "The remaining notes are on the crystal's structure and ground state.", "r²SCAN binds monovalent Cu in halides too weakly against divalent Cu and the metal, by 0.3 to 0.5 eV for each Cu atom in our tests against measurement. So it makes the real CuCl, CuBr and CuI unstable, and halides with less Cu too stable.", "r²SCAN+rVV10 puts Cu's and Ag's filled d levels too high, so such a compound's gap is typically 1 to 2 eV too narrow, and can close.", "With spin–orbit coupling a gap in r²SCAN+rVV10 is usually too narrow, so it needn't be nearer the real one than the gap without."], "structure": {"cell": {"a": 7.388, "b": 7.381, "c": 7.439}, "sites": [["K", "2a", 0, 0, 0], ["Tl", "2c", 0, 0, 0.5], ["Cu", "4j", 0, 0.5, 0.3171], ["Cl", "8k", 0.204, 0.3021, 0.7252]], "relaxed_in": "r²SCAN+rVV10", "starting_structure": "a calculated one from the Alexandria database"}, "values": {"r²SCAN_gap_without_the_coupling_eV": 2.72, "r²SCAN_gap_with_the_coupling_eV": 2.37, "valence_top_at": "zone-boundary point k = (0, 0, 1)", "conduction_bottom_at": "near k = (0.02, 0, 0.86)", "valence_spin_splitting_meV": 0, "valence_spin_splitting_coefficient_α_eV_Å": "under 0.05", "conduction_spin_splitting_meV": 250, "conduction_spin_splitting_coefficient_α_eV_Å": 1.2}, "ground_state": {"method": "r²SCAN+rVV10", "program": "dft", "energy_above_hull_meV_per_atom": 37, "magnetic_order": "none"}, "notes_on_the_results": {"notes": ["Without the coupling, neither edge is a threefold level that lies clear of the other bands, so no split-off energy is given.", "Spins at the valence edge: the band's two branches lie within 1 meV of each other. Near the zone-boundary point k = (0, 0, 1) they have no splitting that is linear in k, or one with a coefficient under 0.05 eV Å. The fit gives about 0.030, which is too small to be resolved here.", "Spins at the conduction edge: the band's two branches lie 253 meV apart. The edge lies 0.115 Å⁻¹ from the zone-boundary point k = (0, 0, 1), where time reversal makes them meet, and 71 meV lower than the band there. Near that point they part by 2αk, with a linear coefficient α of 1.20 eV Å along [0 0 1], 1.10 along [1 0 0], and 0.19 at right angles to both. The spins keep mostly to one axis, along [1 0 0]. Their component along it makes up 90% of their squared length, with each direction of k weighted by its splitting squared. But the spin–orbit field that splits the branches keeps less to one axis than the spins do, since they follow it more fully along some axes than along others. The field's share, which is the largest α² over the sum of α² along α's three principal axes, is 54%, and counts as the overall share. Rashba's pattern makes up 0% of the spins' squared length, with the same weights."]}, "run_times": {"this_property": ["r²SCAN single point, 2 runs (8 atoms): 12 s (45 k-points) and 24 s (192 k-points) on 4 vCPUs (Intel Xeon).", "r²SCAN single point with band energies, 3 runs (8 atoms, 45 k-points): from 11 s (bands at 15 k-points) to 26 s (bands at 51 k-points) on 4 vCPUs (Intel Xeon), summing to 55 s.", "r²SCAN+SOC single point with band energies (8 atoms, 45 k-points, with a search for the band edges over many further k-points): 53 s on 16 vCPUs (Intel Xeon).", "Together these used 20 vCPU-minutes."]}}